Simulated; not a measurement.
{"formula": "Rh5Sn", "space_group": "Cmmm", "property": "Bader charges", "method": {"name": "r²SCAN, with Bader's analysis of the density", "program": "our DFT code", "known_error": "In our tests on over 100 crystals, our DFT code's and VASP's mean charges of an element differed by 0.01 e in the median, and by about 0.3 e at most, in perchlorates, where our DFT code's match a calculation with all the electrons."}, "notes": ["Sites are numbered by element in the order of the structure's list, and are given only where an element's atoms differ by 0.05 e or more.", "A Bader charge is not an oxidation state: in a salt it's usually smaller, and in an alloy it also counts how the atoms share the space.", "Our own script averages the atoms' charges, and gives any maximum of the density on a bond between two like atoms of a non-metal or metalloid to those atoms.", "Electrons between the atoms, as in an electride, count as an atom's unless the density has a maximum there.", "The values leave out spin–orbit coupling."], "values": {"mean_charges_e": {"Rh": -0.18, "Sn": 0.9}, "charges_of_unlike_sites_e": {"Rh1": -0.31, "Rh2": -0.15, "Rh3": -0.14}, "mean_basin_volumes_Å3": {"Rh": 14.8, "Sn": 14.0}}, "structure": {"cell": {"a": 3.874, "b": 11.639, "c": 3.894}, "sites": [["Rh", "2a", 0, 0, 0], ["Rh", "4i", 0, 0.328, 0], ["Rh", "4j", 0, 0.1698, 0.5], ["Sn", "2c", 0.5, 0, 0.5]], "relaxed_in": "r²SCAN", "starting_structure": "a calculated one from the Alexandria database"}, "ground_state": {"method": "r²SCAN", "program": "our DFT code", "energy_above_hull_meV_per_atom": 36, "magnetic_order": "none"}, "run_times": {"this_property": ["Our DFT code, r²SCAN single point with Bader charges (6 atoms, 972 k-points): 17 s on 4 vCPUs (AMD EPYC)."]}}